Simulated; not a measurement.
{"formula": "Pr3Si2S8Br", "space_group": "C2/c", "property": "elastic stiffness", "method": {"name": "r²SCAN, from the stresses under strains of about 1% with the atoms relaxed, at 0 K", "program": "our DFT code", "known_error": "In our tests of r²SCAN on semiconductors and insulators without moments, the bulk modulus was typically 6% from the measured one (167 crystals), and the shear modulus 4%, mostly too high (57)."}, "notes": ["The constants are the independent ones, in Voigt's notation, with x along a and y in the plane of a and b.", "The first three moduli are a polycrystal's, as Hill's means of Reuss's and Voigt's bounds, and they give the sound speeds and the Debye temperature. The hydrostatic bulk modulus is a single crystal's, in the limit of zero pressure. The minimum conductivity is Cahill's estimate of what vibrations alone would carry in the same solid fully disordered, at high temperature, and isn't the crystal's.", "An elastically stable crystal can still have unstable vibrations.", "With 4f held in the core, any softening from those electrons' order or their response to a strain is left out. In our tests on 19 such crystals of trivalent lanthanides, eight of them elements, the bulk modulus was typically 4% from the measured one.", "The remaining notes are on the crystal's structure and ground state.", "Pr is calculated as trivalent, with its 4f electrons held in the core, so their moment and levels are left out. Its PAW file is pslibrary's, regenerated with an added f projector that was set by agreement with VASP.", "The gap in r²SCAN is usually too narrow, but the 4f levels that are left out, above all Pr's and Tb's, can really lie inside a wide gap, and make the real one narrower still."], "structure": {"cell": {"a": 15.831, "b": 7.786, "c": 11.005, "beta": 97.21}, "sites": [["Pr", "4e", 0, 0.1073, 0.25], ["Pr", "8f", 0.1952, 0.379, 0.6844], ["Si", "8f", 0.1602, 0.034, 0.0305], ["S", "8f", 0.0668, 0.1546, 0.5495], ["S", "8f", 0.1459, 0.2467, 0.1448], ["S", "8f", 0.1487, 0.0946, 0.842], ["S", "8f", 0.2169, 0.4287, 0.4155], ["Br", "4e", 0, 0.5047, 0.25]], "relaxed_in": "r²SCAN", "starting_structure": "a measured one from the Crystallography Open Database"}, "values": {"bulk_modulus_GPa": 51.3, "shear_modulus_GPa": 20.6, "young_modulus_GPa": 54.6, "poisson_ratio": 0.32, "elastically_stable": true, "elastic_constants_GPa": {"C11": 77.0, "C12": 37.7, "C13": 30.0, "C22": 85.9, "C23": 46.4, "C33": 87.2, "C44": 31.7, "C55": 14.3, "C66": 21.9, "C15": 1.9, "C25": -7.3, "C35": -14.9, "C46": -0.4}, "density_g_per_cm3": 4.02, "hydrostatic_bulk_modulus_GPa": 49.5, "bulk_modulus_bounds_GPa": [49.5, 53.1], "shear_modulus_bounds_GPa": [18.6, 22.6], "universal_anisotropy_index": 1.1, "bulk_over_shear_modulus": 2.49, "young_moduli_along_x_y_z_GPa": [55.0, 53.9, 50.1], "linear_compressibilities_along_x_y_z_per_TPa": [7.15, 5.0, 8.05], "longitudinal_sound_speed_km_per_s": 4.43, "transverse_sound_speed_km_per_s": 2.27, "mean_sound_speed_km_per_s": 2.54, "debye_temperature_K": 262, "minimum_lattice_thermal_conductivity_W_per_m_K": 0.6}, "measured": ["Measured: density 4.168 g/cm³ (single crystal, X-ray density)."], "ground_state": {"method": "r²SCAN", "program": "our DFT code", "energy_above_hull_meV_per_atom": 0, "magnetic_order_without_4f_moments": "none"}, "run_times": {"this_property": ["Our DFT code, r²SCAN relaxation in a fixed cell for the elastic constants, 9 runs (28 atoms, 30 k-points): from 16 s (5 steps) to 55 s (6 steps) on 16 vCPUs (AMD EPYC), summing to 4.9 min."]}}